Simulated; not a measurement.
{"formula": "Hf5Mn4Zn", "space_group": "P4/mmm", "property": "Bader charges", "method": {"name": "r²SCAN, with Bader's analysis of the density", "program": "our DFT code", "known_error": "In our tests on over 100 crystals, our DFT code's and VASP's mean charges of an element differed by 0.01 e in the median, and by about 0.3 e at most, in perchlorates, where our DFT code's match a calculation with all the electrons."}, "notes": ["Sites are numbered by element in the order of the structure's list, and are given only where an element's atoms differ by 0.05 e or more.", "A Bader charge is not an oxidation state: in a salt it's usually smaller, and in an alloy it also counts how the atoms share the space.", "Our own script averages the atoms' charges, and gives any maximum of the density on a bond between two like atoms of a non-metal or metalloid to those atoms.", "Electrons between the atoms, as in an electride, count as an atom's unless the density has a maximum there.", "The values leave out spin–orbit coupling.", "The remaining notes are on the crystal's structure and ground state.", "r²SCAN can give a metal moments that are too large, or that the real one lacks, and can choose the wrong order.", "r²SCAN's large moments on Mn made several metals' volumes over 5% too large in our tests."], "caution": "The crystal's structure or ground state is in some doubt; see the notes after the results.", "values": {"mean_charges_e": {"Hf": 1.05, "Mn": -1.05, "Zn": -1.04}, "charges_of_unlike_sites_e": {"Hf1": 0.87, "Hf2": 1.02, "Hf3": 1.17, "Mn1": -0.82, "Mn2": -1.28}, "mean_basin_volumes_Å3": {"Hf": 15.8, "Mn": 18.3, "Zn": 18.9}}, "structure": {"cell": {"a": 3.19, "c": 16.803}, "sites": [["Hf", "1a", 0, 0, 0], ["Hf", "2g", 0, 0, 0.2147], ["Hf", "2g", 0, 0, 0.3951], ["Mn", "2h", 0.5, 0.5, 0.1083], ["Mn", "2h", 0.5, 0.5, 0.3064], ["Zn", "1d", 0.5, 0.5, 0.5]], "relaxed_in": "r²SCAN", "starting_structure": "a calculated one from the Alexandria database"}, "ground_state": {"method": "r²SCAN", "program": "our DFT code", "energy_above_hull_meV_per_atom": 111, "magnetic_order": "ferromagnetic", "kind_of_order_is_decided_in_this_method": false}, "notes_on_the_results": {"notes": ["The remaining notes are on the crystal's structure and ground state.", "The magnetic order is undecided, since the lowest states are too close to rank with confidence."]}, "run_times": {"this_property": ["Our DFT code, r²SCAN single point with Bader charges (10 atoms, 512 k-points, spin-polarised): 3.5 min on 4 vCPUs (Intel Xeon)."]}}